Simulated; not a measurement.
{"formula": "Ca3Cu2Ga9", "space_group": "Immm", "property": "orbital make-up of the electronic states", "method": {"name": "r²SCAN, with Löwdin's projections of the states", "program": "our DFT code", "known_error": "In our tests on 61 crystals, our DFT code and VASP agreed within 0.05 eV on a centre and 1 point on a share nine times in ten, but another choice of orbitals often changes a share by 10 to 60% of itself, and typically moves a centre by 0.1 eV, or by 0.3 for an early metal's d and 0.7 for a metal's p."}, "notes": ["Our DFT code projects the states on free atoms' orbitals, made orthogonal by Löwdin's method, and our own script averages over energy, so counts and shares are approximate.", "A shell's centre is the mean energy of the middle 80% of its filled states, over all its element's atoms, and its marks are the means around their 10% and 90% points. Its count includes its share of the bonds, so a formally empty shell has one too.", "Energies are from the Fermi level, and states are counted down to −12 eV, or −17 for Ga 4s and Ga 4p. A shell may have gaps between its marks, so its centre is a mean and needn't be a level. Weight in a distant band can pull a mark far out, and the centre too.", "Densities of states are of both spins, and are converged to about 5%, except beside narrow peaks and in dips. Those at the Fermi level are averaged over about 0.1 eV, so beside a steep edge they take in its tail.", "The rest of the states lies in shells that aren't named, such as most elements' outer s, or in no orbital, as between the atoms. Most metals' empty p shells aren't projected on, so their neighbours' counts and shares take in part of that weight.", "The empty d shell of Ca is projected on for the shares, and not for the counts.", "The d shell of Ca is wide enough to take in part of the neighbours' states, so its weight at the Fermi level can be too high."], "structure": {"cell": {"a": 4.262, "b": 9.542, "c": 12.479}, "sites": [["Ca", "2a", 0, 0, 0], ["Ca", "4i", 0, 0, 0.3037], ["Cu", "4h", 0, 0.1935, 0.5], ["Ga", "2d", 0.5, 0, 0.5], ["Ga", "8l", 0, 0.282, 0.1382], ["Ga", "8l", 0, 0.3651, 0.3446]], "relaxed_in": "r²SCAN", "starting_structure": "a calculated one from the Alexandria database"}, "values": {"filled_shells": {"Cu 3d": {"electrons_per_atom": 9.7, "centre_eV": -3.47, "lower_mark_eV": -4.2, "upper_mark_eV": -2.6}, "Ga 4s": {"electrons_per_atom": 1.1, "centre_eV": -6.85, "lower_mark_eV": -9.9, "upper_mark_eV": -2.4}, "Ga 4p": {"electrons_per_atom": 2.5, "centre_eV": -3.4, "lower_mark_eV": -8.0, "upper_mark_eV": -0.8}}, "states_at_the_fermi_level_per_eV_per_atom": 0.2, "mean_states_per_eV_per_atom_in_ranges_from_the_fermi_level": {"−1.5 to 0 eV": 0.32, "−0.3 to 0 eV": 0.2, "0 to 0.3 eV": 0.27, "0 to 1.5 eV": 0.3}, "shares_at_the_fermi_level_percent": {"Ga 4p": 52, "Ca 3d": 23, "Ga 4s": 13, "Cu 3d": 5, "the rest": 7}, "states_at_the_fermi_level_per_eV_per_atom_of_its_element": {"Ca 3d": 0.21, "Cu 3d": 0.064, "Ga 4s": 0.039, "Ga 4p": 0.16}}, "ground_state": {"method": "r²SCAN", "program": "our DFT code", "energy_above_hull_meV_per_atom": 19, "magnetic_order": "none"}, "notes_on_the_results": {"notes": ["Within 1.5 eV of the Fermi level the density of states, per eV and atom and averaged over about 0.1 eV, is highest (0.49) at the lower end of that range. Within 1.5 eV of the Fermi level it is lowest (0.19) at −0.05 eV."]}, "run_times": {"this_property": ["Our DFT code, r²SCAN single point with density of states, 2 runs (14 atoms, 9×9×9 k-mesh, 17×17×17 k-mesh for the density of states): 2.0 to 2.2 min each on 16 vCPUs (AMD EPYC).", "Of these, the runs added for the analysis of the shells (methods run: r²SCAN) used 32 vCPU-minutes.", "Of these, the runs added for the analysis of the Fermi level (methods run: r²SCAN) used 35 vCPU-minutes.", "A calculation may also rest on runs that weren't added for it."]}}